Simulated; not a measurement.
{"formula": "VNi12Sb3", "space_group": "P4/mmm", "property": "Mössbauer parameters", "of": {"nucleus": "121Sb"}, "method": {"name": "r²SCAN", "program": "dft", "known_error": "In our tests its isomer shifts missed 16 measured ones by 0.5 mm/s on average, and its quadrupole couplings missed 83 measured ones of various elements, three of them Sb's, by 10% in the median."}, "notes": ["The parameters are for atoms at rest. Velocities are for the γ ray of 37.13 keV. The coupling is eQVzz, for the ground level's tabulated quadrupole moment Q of −543 mb (Stone, IAEA, INDC(NDS)-0833, 2021). A site's number counts its element's sites in the structure's order.", "The hyperfine field rests on the calculated magnetic order, leaves out its orbital and dipolar parts, and isn't given as a value. At Sb in Pd₂MnSb it was 15% too large (Phys. Rev. C 13, OSTI 7362589).", "The isomer shift is against InSb, from the density at the nucleus by a straight line that is fitted to the measured shifts of 16 sites. In our tests that line put InSb itself at +0.47 mm/s, and not at zero. How well it ranks similar crystals hasn't been tested.", "Spin–orbit coupling is left out, which can move the gradients at and beside Sb. In our tests it moved some heavy elements' by next to nothing, and Bi's in Bi₂Se₃ by over half.", "The gradients are those of the magnetic state, whose order, uneven filling of the orbitals or slight distortion can give a site a gradient or an asymmetry that the structure's symmetry forbids."], "caution": "The crystal's structure or ground state is in some doubt; see the notes after the results.", "structure": {"cell": {"a": 3.658, "c": 14.554}, "sites": [["V", "1a", 0, 0, 0], ["Ni", "1c", 0.5, 0.5, 0], ["Ni", "1d", 0.5, 0.5, 0.5], ["Ni", "2h", 0.5, 0.5, 0.2432], ["Ni", "4i", 0, 0.5, 0.1127], ["Ni", "4i", 0, 0.5, 0.3718], ["Sb", "1b", 0, 0, 0.5], ["Sb", "2g", 0, 0, 0.2439]], "relaxed_in": "r²SCAN", "starting_structure": "a calculated one from the Alexandria database"}, "values": {"sites": {"Sb1": {"isomer_shift_mm_per_s": 3.16, "quadrupole_coupling_mm_per_s": -0.57, "Vzz_1e21_V_per_m2": 1.29, "asymmetry": 0, "Vzz_axis": "along c", "contact_hyperfine_field_T": null}, "Sb2": {"isomer_shift_mm_per_s": 3.19, "quadrupole_coupling_mm_per_s": -0.88, "Vzz_1e21_V_per_m2": 2.0, "asymmetry": 0, "Vzz_axis": "along c", "contact_hyperfine_field_T": null}}, "mean_isomer_shift_mm_per_s": 3.18}, "ground_state": {"method": "r²SCAN", "program": "dft", "energy_above_hull_meV_per_atom": 42, "magnetic_order": "ferromagnetic", "kind_of_order_is_decided_in_this_method": false}, "notes_on_the_results": {"notes": ["At Sb1 the calculation gives a contact hyperfine field of +4.8 T, counted as positive along the crystal's net spin moment.", "At Sb2 the calculation gives a contact hyperfine field of +3.0 T, counted as positive along the crystal's net spin moment.", "By Löwdin's projections, Sb1's valence shell holds 1.60 s and 3.62 p electrons, of which the p orbital along the axis of Vzz holds 1.21 electrons, and the two across it 1.21 each on average; Sb2's valence shell holds 1.61 s and 3.69 p electrons, of which the p orbital along the axis of Vzz holds 1.23 electrons, and the two across it 1.23 each on average. These counts move charge from anions to cations, so they compare only between sites with like neighbours, and to about 0.03 electron. In our tests an imbalance of under 0.2 electron followed the gradient poorly. In a few test crystals an s electron was worth about −19 mm/s of shift, and a p electron +1.", "The remaining notes are on the crystal's structure and ground state.", "The magnetic order is undecided, since the lowest states are too close to rank with confidence. DFT often gives a metal weak moments that the real one lacks, so this one's may not be real."]}, "run_times": {"this_property": ["r²SCAN single point with electric field gradients, 2 runs (16 atoms, spin-polarised): 78 s (484 k-points) and 2.4 min (972 k-points) on 16 vCPUs (AMD EPYC).", "r²SCAN single point (16 atoms, 1,176 k-points, spin-polarised): 3.0 min on 16 vCPUs (AMD EPYC).", "Together these used 1.8 vCPU-hours."]}}